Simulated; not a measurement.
{"formula": "YBiOS2", "space_group": "P4/nmm", "property": "lattice thermal conductivity", "of": {"temperature_K": 600}, "method": {"name": "the phonons' Boltzmann equation with three-phonon, four-phonon and isotope scattering, and wave-like tunnelling between branches, on forces from r²SCAN+rVV10", "program": "The DFT code, phono3py 4.13 and FourPhonon 1.3, with our own scripts for the force constants", "known_error": "In our test of r²SCAN+rVV10 near 300 K on 14 crystals of layers or chains, and none of molecules, it was typically a factor of 1.4 from the measured value, and mostly too high."}, "notes": ["The crystal is taken as perfectly ordered, and any mixing of its elements on one kind of site, as in a solid solution, would usually lower the conductivity, and greatly if their masses differ widely.", "The conductivity is a mean over directions, for the perfect lattice as it is at 0 K, whether or not that survives to this temperature.", "The force constants were fitted to the forces in 82 randomly displaced supercells, with Born charges found by perturbation theory with r²SCAN.", "Across weak bonds the value is the least sure: in three layered crystals, other random supercells moved it by 11 to 24%, and the ratio of the best direction to the worst by up to 37%.", "The strongest bonds set the cubic forces' share, which says little of a loosely held atom.", "The carriers' medians are weighted by the heat that each mode carries, and that of the free path needn't be the product of the other two. These medians follow whichever modes still carry the heat, so more scattering can raise them.", "The carriers' speed along a direction is only its part that way, and the figures that name no direction are of the mean.", "Branches are counted from the lowest at each wavevector.", "The phonons' mesh has 1,125 wavevectors, and a listed mode's share of the heat is that of all its equivalent wavevectors together. The modes nearest Γ also stand for the longer waves that the mesh misses, so their shares, and those of the lowest frequencies, depend on the mesh.", "Tunnelling between branches is in the conductivity, and is left out of the shares of the heat and of the medians.", "An element's sites are numbered in the order in which the structure lists them.", "Wavevectors q are in the reciprocal axes of the conventional cell.", "The vibrations are calculated without spin–orbit coupling, which can shift them with such heavy atoms.", "The remaining notes are on the crystal's structure and ground state.", "The ground state's two gaps alone don't show whether spin–orbit coupling has inverted the bands.", "Without spin–orbit coupling, the gap in r²SCAN+rVV10 of a compound of Pb, Bi or Po can be far wider than the real one, as it is in PbTe and Bi₂Te₃.", "With spin–orbit coupling a gap in r²SCAN+rVV10 is usually too narrow, unless the bands are inverted, so it needn't be nearer the real one than the gap without."], "caution": "Some of these results are doubtful; see the notes after them.", "values": {"conductivity_W_per_m_K": 2.4, "conductivity_by_axis_W_per_m_K": {"a": 3.2, "b": 3.2, "c": 0.84}, "isotopically_pure_conductivity_W_per_m_K": 2.4, "conductivity_in_100_nm_grains_W_per_m_K": 2.2, "conductivity_by_axis_within_one_100_nm_grain_W_per_m_K": {"a": 3.0, "b": 3.0, "c": 0.6}, "frequency_below_which_heat_is_carried_in_100_nm_grains_cm-1": {"50%": 97, "90%": 430}, "percent_of_heat_by_the_lowest_three_branches_in_100_nm_grains": 27, "lattice_thermal_diffusivity_mm2_per_s": 1.3, "isochoric_heat_capacity_MJ_per_m3_K": 1.89, "heat_carriers": {"median_free_path_nm": 4.2, "median_speed_km_per_s": 2.6, "median_lifetime_ps": 1.8, "percent_of_heat_capacity_that_carries_half_the_heat": 6.4}, "heat_carriers_along_the_best_direction": {"median_speed_km_per_s": 2.3, "median_lifetime_ps": 1.5, "percent_of_heat_capacity_that_carries_half_the_heat": 4.8}, "heat_carriers_along_the_worst_direction": {"median_speed_km_per_s": 2.1, "median_lifetime_ps": 19, "percent_of_heat_capacity_that_carries_half_the_heat": 0.07}, "frequency_below_which_heat_is_carried_cm-1": {"50%": 84, "90%": 424}, "percent_of_heat_by_frequency_cm-1": {"0 to 50": 34, "50 to 100": 23, "100 to 150": 11, "150 to 200": 8, "200 to 250": 6, "250 to 300": 1, "300 to 350": 1, "350 to 400": 4, "400 to 450": 6, "450 to 500": 4, "over 500": 3}, "percent_of_heat_by_branch": {"1": 16, "2": 9, "3": 7, "4": 4, "5": 8, "6": 6, "7 to 30": 51}, "modes_that_carry_the_most_heat": [{"branch": 1, "at": "q = (1/15, 0, 1/5)", "equivalent_wavevectors": 8, "frequency_cm-1": 16, "speed_km_per_s": 2.9, "lifetime_ps": 29, "percent_of_heat": 2.5}, {"branch": 1, "at": "q = (1/15, 0, 0)", "equivalent_wavevectors": 4, "frequency_cm-1": 4, "speed_km_per_s": 2.5, "lifetime_ps": 46, "percent_of_heat": 1.9}, {"branch": 2, "at": "q = (1/15, 1/15, 1/5)", "equivalent_wavevectors": 8, "frequency_cm-1": 19, "speed_km_per_s": 3.0, "lifetime_ps": 19, "percent_of_heat": 1.6}, {"branch": 3, "at": "q = (1/15, 0, 0)", "equivalent_wavevectors": 4, "frequency_cm-1": 28, "speed_km_per_s": 4.6, "lifetime_ps": 8.2, "percent_of_heat": 1.2}, {"branch": 3, "at": "q = (0, 0, 1/5)", "equivalent_wavevectors": 2, "frequency_cm-1": 18, "speed_km_per_s": 3.8, "lifetime_ps": 32, "percent_of_heat": 1.2}, {"branch": 3, "at": "q = (1/15, 0, 1/5)", "equivalent_wavevectors": 8, "frequency_cm-1": 31, "speed_km_per_s": 4.2, "lifetime_ps": 5.8, "percent_of_heat": 1.1}, {"branch": 1, "at": "q = (2/15, 1/15, 1/5)", "equivalent_wavevectors": 16, "frequency_cm-1": 25, "speed_km_per_s": 2.4, "lifetime_ps": 10, "percent_of_heat": 1.0}, {"branch": 1, "at": "q = (2/15, 0, 1/5)", "equivalent_wavevectors": 8, "frequency_cm-1": 24, "speed_km_per_s": 2.6, "lifetime_ps": 14, "percent_of_heat": 0.8}], "heat_capacity_weighted_anharmonic_linewidth_percent_of_frequency": 6.3, "cubic_forces_at_classical_thermal_displacements_percent_of_harmonic": 25, "four_phonon_percent_of_heat_carrying_phonons_scattering": 12, "tunnelling_percent_of_conductivity": 13}, "structure": {"origin_choice": 2, "cell": {"a": 3.903, "c": 13.933}, "sites": [["Y", "2c", 0.25, 0.25, 0.0796], ["Bi", "2c", 0.25, 0.25, 0.6363], ["O", "2a", 0.75, 0.25, 0], ["S", "2c", 0.25, 0.25, 0.3933], ["S", "2c", 0.25, 0.25, 0.8164]], "relaxed_in": "r²SCAN+rVV10", "starting_structure": "a calculated one from the Open Quantum Materials Database"}, "ground_state": {"method": "r²SCAN+rVV10", "program": "dft", "energy_above_hull_meV_per_atom": 56, "magnetic_order": "none"}, "notes_on_the_results": {"notes": ["The conductivity would be 14% higher without four-phonon scattering, and 5% lower in the relaxation-time approximation.", "Our own correction for the longest sound waves, which phono3py's mesh samples poorly, gives 5% of the conductivity.", "The grains' walls are taken to scatter every phonon. The conductivity in grains includes 0.32 W/(m K) of tunnelling, which was calculated again with the walls' scattering added to the modes' widths. The values by axis within one grain include tunnelling.", "Tunnelling isn't calculated again for the mean values without four-phonon scattering and with one isotope of each element, but is held at 0.32 W/(m K).", "By the fitted force constants, the lowest optical mode at Γ is 30 cm⁻¹, moving the atoms mostly perpendicular to c, with 88% of its kinetic energy on Bi and 12% on S; and the lowest mode of the waves that double the cell, at Z, is 17 cm⁻¹, moving the atoms mostly perpendicular to c, with 40% of its kinetic energy on Bi, 39% on Y and 14% on S (12% on S2). Under 40 cm⁻¹ the fit can be off by tens of cm⁻¹, and can hide a weak instability. A mode can be low because its atoms are heavy, so these shares needn't show which atom is held most loosely.", "At 600 K its phonons are strongly damped. Heat then also shifts their frequencies, which is left out, and can change the value by a third or more.", "A separate calculation of its harmonic spectrum, by frozen waves, found no imaginary mode at its own wavevectors."]}, "run_times": {"this_property": ["Drawing of randomly displaced supercells: 1 s on 4 vCPUs (Intel Xeon).", "r²SCAN+rVV10 single point, 86 runs: from 8 s (30 atoms, 12 k-points) to 53 s (50 atoms, 24 k-points) on 16 vCPUs, summing to 28 min.", "r²SCAN DFPT permittivity and Born charges with their ground state (10 atoms, 128 k-points, 432-point k-mesh for the density and further k-points of its own for the field's response): 83 s on 16 vCPUs (AMD EPYC).", "phono3py and FourPhonon, phonon Boltzmann transport with three-phonon scattering and randomly sampled four-phonon processes, after a fit of force constants to given forces (10 atoms, 1,125 three-phonon q-points): 5.3 min on 16 vCPUs (AMD EPYC).", "Together these used 9.3 vCPU-hours."]}}